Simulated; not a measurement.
{"formula": "Pr2Te4O11", "space_group": "C2/c", "property": "relaxed structure and ground state", "method": {"name": "BLYP", "program": "our DFT code", "in_general": "The crystal is relaxed with density functional theory in our DFT code, a plane-wave PAW code, using BLYP, a GGA functional, with spin. DFT starts from a learned potential's guess (PET-MAD or PET-OMat) where that lies near the starting structure, and from the starting structure too where the guess goes far. A few collinear magnetic orders are tried wherever a moment survives, and the relaxation keeps the starting symmetry unless such an order lowers it. All this is at 0 K, for perfectly ordered crystals, without zero-point energy, spin–orbit coupling, a Hubbard U or long-range dispersion forces.", "caveats": ["Holding 4f in the core can leave false steps in formation energy against La and Lu, which keep it in the valence. We haven't measured them in BLYP. A frozen 4f shell overstates the lanthanides' contraction. In our r²SCAN tests against measured cells, insulators' volumes were typically 2% too large with Pr or Nd and 1 to 2% too small with Dy to Tm, against 0.5% too large with Y, La or Lu.", "Pr's filled 4f level can really lie above the anions' bands, and narrow the gap greatly. Pr₂O₃'s measured optical gap is 3.9 eV (quoted by Boust et al., arXiv:2110.00400), while in our test HSE06 gave 5.3 with that shell frozen.", "Our PAW files hold the 4f electrons of Pr in the core, as those of a trivalent ion, so its 4f moments and levels are left out unless a method treats that shell by name."]}, "notes": ["Pr is calculated as trivalent, with its 4f electrons held in the core, so their moment and levels are left out. Its PAW file is pslibrary's, regenerated by Quantum ESPRESSO 7.5's atomic code with an added f projector that was set by agreement with VASP."], "structure": {"cell": {"a": 13.102, "b": 5.42, "c": 17.25, "beta": 103.24}, "sites": [["Pr", "8f", 0.1178, 0.2507, 0.038], ["Te", "8f", 0.1127, 0.2204, 0.6946], ["Te", "8f", 0.1389, 0.2229, 0.3797], ["O", "4e", 0, 0.6612, 0.25], ["O", "8f", 0.0236, 0.0855, 0.5995], ["O", "8f", 0.0735, 0.3829, 0.4546], ["O", "8f", 0.141, 0.4593, 0.1655], ["O", "8f", 0.209, 0.0363, 0.9469], ["O", "8f", 0.2551, 0.4363, 0.3775]], "relaxed_in": "BLYP", "starting_structure": "a measured one from the Crystallography Open Database", "before_relaxation": {"space_group": "C2/c", "cell": {"a": 12.688, "b": 5.236, "c": 16.292, "beta": 106.05}, "sites": [["Pr", "8f", 0.1189, 0.2442, 0.0376], ["Te", "8f", 0.1198, 0.2296, 0.703], ["Te", "8f", 0.1295, 0.2224, 0.3714], ["O", "4e", 0, 0.6458, 0.25], ["O", "8f", 0.0266, 0.0948, 0.6014], ["O", "8f", 0.0724, 0.3795, 0.4528], ["O", "8f", 0.1476, 0.4453, 0.1727], ["O", "8f", 0.2068, 0.0394, 0.9422], ["O", "8f", 0.2495, 0.4336, 0.3703]]}}, "values": {"volume_Å3_per_atom": 17.53, "density_g_per_cm3": 5.39, "formation_energy_eV_per_atom": -1.8, "band_gap_eV": 3.37, "least_direct_gap_eV": 3.44, "magnetic_order_without_4f_moments": "none"}, "measured": ["Measured at an unlisted temperature: a = 12.688 Å, b = 5.236 Å, c = 16.292 Å and β = 106.05° (Ijjaali et al., Journal of Alloys and Compounds 354, 115, 2003; COD 1531569). The relaxed volume is 14.6% larger. In the measured cell, the relaxed fractional coordinates put every atom within 0.16 Å of its measured place."], "notes_on_the_results": {"notes": ["Relaxed Pr₂Te₄O₁₁: space group C2/c, 34 atoms in the primitive cell, 17.53 Å³ per atom, 5.39 g/cm³", "Neighbours: Pr has 8 O at 2.43 to 2.80 Å. Te1 has 3 O (1 at 1.87, 1 at 1.93 and 1 at 2.04 Å) [TeO₃ trigonal pyramid]. Te2 has 3 O (1 at 1.91 and 2 at 1.92 Å) [TeO₃ trigonal pyramid]. O1 has 2 Te at 2.04 Å (143° apart). O2, O3 and O5 have 1 Te at 1.91 to 1.93 Å and 2 Pr at 2.44 to 2.80 Å. O4 and O6 have 1 Te at 1.87 to 1.92 Å and 1 Pr at 2.43 to 2.59 Å. The shortest Pr–Pr distance is 3.97 Å.", "Formation energy: −1.800 eV per atom, from double hcp Pr (space group P6_3/mmc), trigonal Te (space group P3_121) and O₂ molecules.", "Holding 4f in the core can leave false steps in formation energy against La and Lu, which keep it in the valence. We haven't measured them in BLYP. A frozen 4f shell overstates the lanthanides' contraction. In our r²SCAN tests against measured cells, insulators' volumes were typically 2% too large with Pr or Nd and 1 to 2% too small with Dy to Tm, against 0.5% too large with Y, La or Lu. Pr's filled 4f level can really lie above the anions' bands, and narrow the gap greatly. Pr₂O₃'s measured optical gap is 3.9 eV (quoted by Boust et al., arXiv:2110.00400), while in our test HSE06 gave 5.3 with that shell frozen.", "Magnetism: no moments survive from a start with parallel spins. Pr's 4f moment is left out, since its 4f electrons are held in the core.", "Band gap (BLYP): 3.37 eV, indirect, from Γ to a point near k = (1, 0.4, 0). The least direct gap is 3.44 eV, at Γ. Here k is in the reciprocal axes of the conventional cell."]}, "run_times": {"this_calculation": ["The learned potential PET-OMat, first guess at the structure, which DFT may not use (34 atoms): 18 s on 4 vCPUs (AMD EPYC).", "Our DFT code, BLYP single point, 2 runs (34 atoms): 19 s (80 k-points) and 20 s (25 k-points, spin-polarised) on 16 vCPUs (AMD EPYC).", "Our DFT code, BLYP relaxation (34 atoms, 25 k-points, 13 steps): 2.1 min on 16 vCPUs (Intel Xeon).", "Our DFT code, BLYP single point with band energies, 2 runs (34 atoms, 25 k-points): 22 s (bands at 13 k-points) and 28 s (bands at 47 k-points) on 16 vCPUs (Intel Xeon).", "Together these used 58 vCPU-minutes."]}}